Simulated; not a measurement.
{"formula": "Sr3Ag2Zn2", "space_group": "C2/m", "property": "orbital make-up of the electronic states", "method": {"name": "r²SCAN, with Löwdin's projections of the states", "program": "our DFT code", "known_error": "In our tests on 61 crystals, our DFT code and VASP agreed within 0.05 eV on a centre and 1 point on a share nine times in ten, but another choice of orbitals often changes a share by 10 to 60% of itself, and typically moves a centre by 0.1 eV, or by 0.3 for an early metal's d and 0.7 for a metal's p."}, "notes": ["Our DFT code projects the states on free atoms' orbitals, made orthogonal by Löwdin's method, and our own script averages over energy, so counts and shares are approximate.", "A shell's centre is the mean energy of the middle 80% of its filled states, over all its element's atoms, and its marks are the means around their 10% and 90% points. Its count includes its share of the bonds, so a formally empty shell has one too.", "In our tests against measurement (in arXiv:1505.05245 and arXiv:2007.11150), r²SCAN put the d states of Zn and Cd 1.6 to 3.2 eV too high.", "Energies are from the Fermi level, and states are counted down to −12 eV, or −17 for Zn 3d. A shell may have gaps between its marks, so its centre is a mean and needn't be a level. Weight in a distant band can pull a mark far out, and the centre too.", "Densities of states are of both spins, and are converged to about 5%, except beside narrow peaks and in dips. Those at the Fermi level are averaged over about 0.1 eV, so beside a steep edge they take in its tail.", "The empty d shell of Sr is projected on for the shares, and not for the counts.", "The d shell of Sr is wide enough to take in part of the neighbours' states, so its weight at the Fermi level can be too high."], "caution": "Some of these results are doubtful; see the notes after them.", "values": {"filled_shells": {"Ag 4d": {"electrons_per_atom": 9.9, "centre_eV": -5.0, "lower_mark_eV": -5.4, "upper_mark_eV": -4.6}, "Zn 3d": {"electrons_per_atom": 10.0, "centre_eV": -7.48, "lower_mark_eV": -7.8, "upper_mark_eV": -7.2}}, "states_at_the_fermi_level_per_eV_per_atom": 0.65, "mean_states_per_eV_per_atom_in_ranges_from_the_fermi_level": {"−1.5 to 0 eV": 0.41, "−0.3 to 0 eV": 0.5, "0 to 0.3 eV": 0.73, "0 to 1.5 eV": 0.77}, "shares_at_the_fermi_level_percent": {"Sr 4d": 49, "Ag 4d": 1, "the rest": 50}, "states_at_the_fermi_level_per_eV_per_atom_of_its_element": {"Sr 4d": 0.74, "Ag 4d": 0.024, "Zn 3d": 0.006}}, "structure": {"cell": {"a": 11.863, "b": 4.481, "c": 8.403, "beta": 113.49}, "sites": [["Sr", "2a", 0, 0, 0], ["Sr", "4i", 0.1816, 0, 0.6428], ["Ag", "4i", 0.4826, 0, 0.6646], ["Zn", "4i", 0.2993, 0, 0.0582]], "relaxed_in": "r²SCAN", "starting_structure": "a calculated one from the Alexandria database"}, "ground_state": {"method": "r²SCAN", "program": "our DFT code", "energy_above_hull_meV_per_atom": 23, "magnetic_order": "none"}, "notes_on_the_results": {"notes": ["Within 1.5 eV of the Fermi level the density of states, per eV and atom and averaged over about 0.1 eV, is highest (0.88) at +1.40 eV. Within 1.5 eV of the Fermi level it is lowest (0.22) at −1.40 eV.", "The rest of the states lies in shells that aren't named, such as most elements' outer s, or in no orbital, as between the atoms. At the Fermi level it is so large that the named shells are a poor description. Most metals' empty p shells aren't projected on, so their neighbours' counts and shares take in part of that weight."]}, "run_times": {"this_property": ["Our DFT code, r²SCAN single point with density of states, 2 runs (7 atoms, 405 k-points, 2,304-point k-mesh for the density of states): 35 to 55 s each on 16 vCPUs (AMD EPYC).", "Of these, the runs added for the analysis of the shells (methods run: r²SCAN) used 9.3 vCPU-minutes.", "Of these, the runs added for the analysis of the Fermi level (methods run: r²SCAN) used 15 vCPU-minutes.", "A calculation may also rest on runs that weren't added for it."]}}